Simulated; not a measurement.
{"formula": "LaPd2SnSb", "space_group": "P4/nmm", "property": "Bader charges", "method": {"name": "r²SCAN, with Bader's analysis of the density", "program": "our DFT code", "known_error": "In our tests on over 100 crystals, our DFT code's and VASP's mean charges of an element differed by 0.01 e in the median, and by about 0.3 e at most, in perchlorates, where our DFT code's match a calculation with all the electrons."}, "notes": ["A Bader charge is not an oxidation state: in a salt it's usually smaller, and in an alloy it also counts how the atoms share the space.", "Our own script averages the atoms' charges, and gives any maximum of the density on a bond between two like atoms of a non-metal or metalloid to those atoms.", "Electrons between the atoms, as in an electride, count as an atom's unless the density has a maximum there.", "The values leave out spin–orbit coupling."], "values": {"mean_charges_e": {"La": 1.62, "Pd": -0.83, "Sn": 0.11, "Sb": -0.06}, "mean_basin_volumes_Å3": {"La": 23.7, "Pd": 22.1, "Sn": 23.0, "Sb": 24.2}}, "structure": {"origin_choice": 2, "cell": {"a": 4.72, "c": 10.343}, "sites": [["La", "2c", 0.25, 0.25, 0.2455], ["Pd", "2a", 0.75, 0.25, 0], ["Pd", "2c", 0.25, 0.25, 0.6229], ["Sn", "2c", 0.25, 0.25, 0.8771], ["Sb", "2b", 0.75, 0.25, 0.5]], "relaxed_in": "r²SCAN", "starting_structure": "a calculated one from the Open Quantum Materials Database"}, "ground_state": {"method": "r²SCAN", "program": "our DFT code", "energy_above_hull_meV_per_atom": 91, "magnetic_order": "none"}, "run_times": {"this_property": ["Our DFT code, r²SCAN single point with Bader charges (10 atoms, 384 k-points): 45 s on 4 vCPUs (Intel Xeon)."]}}